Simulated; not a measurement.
{"formula": "Sr3FeGe2O9", "space_group": "P-3m1", "property": "orbital make-up of the electronic states", "method": {"name": "r²SCAN+U (U = 2.5 eV on Fe), with Löwdin's projections of the states", "program": "our DFT code", "known_error": "In our tests on eleven compounds of Cr to Ni, VASP's U, which acts on other orbitals than our DFT code's, gave the d states 1 to 9 points more of the valence edge, in one made the lowest empty state another band's, and moved the d states' centre up by up to 0.4 eV and the anion's p down by up to 0.6 in the five where those were compared, while another choice of orbitals often changes a share by 10 to 60% of itself."}, "notes": ["Our DFT code projects the states on free atoms' orbitals, made orthogonal by Löwdin's method, and our own script averages over energy, so counts and shares are approximate.", "A shell's centre is the mean energy of the middle 80% of its filled states, over all its element's atoms, and its marks are the means around their 10% and 90% points. Its count includes its share of the bonds, so a formally empty shell has one too.", "What a shell has below the lowest energy that is counted, as in the 2s bands of N, O and F, is left out, so its count can be short.", "Energies are from the Fermi level, and states are counted down to −12 eV, or −17 for Ge 4s. A shell may have gaps between its marks, so its centre is a mean and needn't be a level. Weight in a distant band can pull a mark far out, and the centre too.", "The U lowers the filled states of the shell that it acts on and raises the empty ones, so these figures depend on its size.", "Densities of states are of both spins, and are converged to about 5%, except beside narrow peaks and in dips. Those at the Fermi level are averaged over about 0.1 eV, so beside a steep edge they take in its tail.", "The rest of the states lies in shells that aren't named, such as most elements' outer s, or in no orbital, as between the atoms. Most metals' empty p shells aren't projected on, so their neighbours' counts and shares take in part of that weight.", "The empty d shell of Sr is projected on for the shares, and not for the counts.", "The d shell of Sr is wide enough to take in part of the neighbours' states, so its weight at the Fermi level can be too high.", "The remaining notes are on the crystal's structure and ground state.", "r²SCAN+U can choose the wrong magnetic order, or give one to a crystal that really has none."], "caution": "The crystal's structure or ground state is in some doubt; see the notes after the results.", "structure": {"cell": {"a": 5.41, "c": 6.653}, "sites": [["Sr", "1a", 0, 0, 0], ["Sr", "2d", "1/3", "2/3", 0.3365], ["Fe", "1b", 0, 0, 0.5], ["Ge", "2d", "1/3", "2/3", 0.8369], ["O", "3e", 0.5, 0, 0], ["O", "6i", 0.1699, 0.8301, 0.6697]], "relaxed_in": "r²SCAN+U (U = 2.5 eV on Fe)", "starting_structure": "a calculated one from the Alexandria database"}, "values": {"filled_shells": {"Fe 3d": {"electrons_per_atom": 5.6, "centre_eV": -5.78, "lower_mark_eV": -7.0, "upper_mark_eV": -2.0}, "Ge 4s": {"electrons_per_atom": 0.6, "centre_eV": -8.21, "lower_mark_eV": -9.5, "upper_mark_eV": -5.0}, "Ge 4p": {"electrons_per_atom": 0.9, "centre_eV": -5.05, "lower_mark_eV": -7.0, "upper_mark_eV": -2.3}, "O 2p": {"electrons_per_atom": 5.1, "centre_eV": -2.36, "lower_mark_eV": -5.8, "upper_mark_eV": -0.6}}, "states_at_the_fermi_level_per_eV_per_atom": 0.19, "mean_states_per_eV_per_atom_in_ranges_from_the_fermi_level": {"−1.5 to 0 eV": 0.79, "−0.3 to 0 eV": 0.41, "0 to 0.3 eV": 0.18, "0 to 1.5 eV": 0.045}, "shares_at_the_fermi_level_percent": {"O 2p": 90, "Fe 3d": 7, "Sr 4d": 1, "Ge 4p": 1, "the rest": 2}, "states_at_the_fermi_level_per_eV_per_atom_of_its_element": {"Sr 4d": 0.009, "Fe 3d": 0.19, "Ge 4s": 0.003, "Ge 4p": 0.008, "O 2p": 0.29}}, "ground_state": {"method": "r²SCAN+U", "program": "our DFT code", "energy_above_hull_meV_per_atom": 73, "magnetic_order": "ferromagnetic"}, "notes_on_the_results": {"notes": ["Within 1.5 eV of the Fermi level the density of states, per eV and atom and averaged over about 0.1 eV, is highest (1.17) at −1.20 eV. It stays above half of that from −2.98 to −0.38 eV, which reaches beyond those 1.5 eV. Within 1.5 eV of the Fermi level it is lowest (0.000) at +1.30 eV.", "The remaining notes are on the crystal's structure and ground state.", "The electrons with a U may settle in several states, and this is the lowest that a search found in this cell.", "The ground state's Fermi level lies about 0.4 eV below a gap of about 1.7 eV, with 1 hole between them for every 15 atoms.", "The crystal comes out as a metal with its U, which suits insulators: a U favours moments, and an order of charges or orbitals that would open a gap can be missed."]}, "run_times": {"this_property": ["Our DFT code, r²SCAN+U single point with density of states, 2 runs (15 atoms, 384 k-points, 1,960-point k-mesh for the density of states, spin-polarised): 28 to 42 s each on 16 vCPUs (AMD EPYC).", "Of these, the runs added for the analysis of the shells (methods run: r²SCAN+U) used 7.5 vCPU-minutes.", "Of these, the runs added for the analysis of the Fermi level (methods run: r²SCAN+U) used 11 vCPU-minutes.", "A calculation may also rest on runs that weren't added for it."]}}